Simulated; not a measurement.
{"formula": "PdPt9Al2", "space_group": "P4/mmm", "property": "relaxed structure and formation energy", "method": {"name": "r²SCAN", "program": "our DFT code", "known_error": "On alloys and other crystals with few anions or none in our tests, it missed measured formation enthalpies by 0.05 eV per atom and volumes by 1.5% on average. Its competing phases and elements may have used any of our builds. Put on one zero, their energies agreed within 0.13 meV per atom in nine of ten, but about one magnetic run in fifty ended in another state."}, "notes": ["A learned potential took the relaxation's first steps, and DFT finished it. No distortion of lower symmetry was looked for, except any that an order of spins or orbitals brings, so the crystal may be unstable against one.", "The values with spin–orbit coupling rest on a further run, with no atom moved. All the others leave it out. In our tests on six compounds, our DFT code and VASP differed by 0.01 eV per atom on average in the coupling's effect on the formation energy.", "The hull is built from a list of measured and predicted phases of these elements, in the same method. Most of those were relaxed by a learned potential and then loosely by DFT, which in a few left the potential's cell as it was.", "In our tests the cohesive energies of 22 transition metals missed by 0.4 eV per atom on average, and a compound carries its elements' errors in proportion.", "The states at the Fermi level are averaged over about 0.1 eV.", "A label such as Pt1 counts that element's sites, in the structure's order.", "The formation energy is relative to fcc Pd (ferromagnetic in r²SCAN, unlike the real metal; the moments lower that metal by about 10 meV per Pd atom), fcc Pt and fcc Al.", "Our list of phases has no other structure of this formula, so none was compared."], "values": {"formation_energy_eV_per_atom": -0.489, "energy_above_hull_meV_per_atom": 15, "cohesive_energy_eV_per_atom": 5.69, "band_gap_eV": 0.0, "states_at_fermi_level_per_eV_per_atom": 0.85, "unenhanced_sommerfeld_coefficient_mJ_per_K2_per_mol_of_atoms": 2.01, "density_g_per_cm3": 17.82, "volume_Å3_per_atom": 14.88, "magnetic_order": "none", "formation_energy_with_spin_orbit_eV_per_atom": -0.468, "band_gap_with_spin_orbit_eV": 0.0, "states_at_fermi_level_with_spin_orbit_per_eV_per_atom": 0.82, "dimensions_of_bonding": 3, "is_polar": false, "nearest_neighbours_Å": {"Pt–Al": 2.69, "Pt–Pt": 2.73, "Pd–Pt": 2.77}, "neighbours": {"Pd": "12 Pt (4 at 2.77 and 8 at 2.81 Å) [cuboctahedron]", "Pt1": "4 Pd at 2.77 Å and 8 Pt at 2.81 Å [cuboctahedron]", "Pt2": "8 Pt (4 at 2.73 and 4 at 2.77 Å) and 4 Al at 2.78 Å [cuboctahedron]", "Pt3": "8 Pt (4 at 2.73 and 4 at 2.74 Å) and 4 Al at 2.77 Å [cuboctahedron]", "Pt4": "2 Al at 2.69 Å, 8 Pt (2 at 2.74, 4 at 2.77 and 2 at 2.81 Å) and 2 Pd at 2.81 Å [cuboctahedron]", "Al": "12 Pt (4 at 2.69, 4 at 2.77 and 4 at 2.78 Å) [cuboctahedron]"}, "shortest_distances_of_other_pairs_Å": {"Pd–Al": 3.86, "Pd–Pd": 3.91, "Al–Al": 3.91}, "lowest_mixture_of_other_formulas": [{"formula": "Pt3Al", "space_group": "P4/mbm", "share_of_atoms": 0.367, "formation_energy_eV_per_atom": -0.736, "structure_is_from": "the Materials Project"}, {"formula": "Pd2Pt5Al", "space_group": "I4/mmm", "share_of_atoms": 0.333, "formation_energy_eV_per_atom": -0.395, "structure_is_by_analogy": true}, {"formula": "Pt8Al", "space_group": "I4/mmm", "share_of_atoms": 0.3, "formation_energy_eV_per_atom": -0.34, "structure_is_from": "OQMD"}], "energy_above_that_mixture_meV_per_atom": 15}, "structure": {"cell": {"a": 3.912, "c": 11.666}, "sites": [["Pd", "1a", 0, 0, 0], ["Pt", "1c", 0.5, 0.5, 0], ["Pt", "2e", 0, 0.5, 0.5], ["Pt", "2h", 0.5, 0.5, 0.3363], ["Pt", "4i", 0, 0.5, 0.1724], ["Al", "2g", 0, 0, 0.331]], "relaxed_in": "r²SCAN", "before_relaxation": {"source": "a calculated one from the Alexandria database", "space_group": "P4/mmm", "cell": {"a": 3.934, "c": 11.813}, "sites": [["Pd", "1a", 0, 0, 0], ["Pt", "1c", 0.5, 0.5, 0], ["Pt", "2e", 0, 0.5, 0.5], ["Pt", "2h", 0.5, 0.5, 0.3368], ["Pt", "4i", 0, 0.5, 0.1727], ["Al", "2g", 0, 0, 0.3317]]}}, "notes_on_the_results": {"notes": ["The relaxed crystal is itself among the listed phases, one from Alexandria.", "No lower state came from starting with parallel or opposed spins. The first, coarse run had moments, which died in the relaxation."]}, "run_times": {"relaxation_and_ground_state": ["The learned potential PET-MAD, first guess at the structure, which DFT may not use (12 atoms): 14 s on 4 vCPUs (AMD EPYC).", "Our DFT code, r²SCAN single point, 19 runs (12 atoms): from 14 s (243 k-points, light settings) to 24 s (486 k-points) on 4 vCPUs (AMD EPYC), summing to 5.9 min.", "Our DFT code, r²SCAN single point, 4 runs (12 atoms, 243 k-points, spin-polarised, light settings): 11 to 17 s each on 16 vCPUs (AMD EPYC), summing to 59 s.", "Our DFT code, r²SCAN relaxation, 3 runs (12 atoms): from 11 s (486 k-points, 4 steps) to 18 s (196 k-points, spin-polarised, 5 steps) on 16 vCPUs (AMD EPYC), summing to 44 s.", "Our DFT code, r²SCAN single point with band energies (12 atoms, 256 k-points, bands at 126 k-points): 14 s on 16 vCPUs (AMD EPYC).", "Our DFT code, r²SCAN single point with density of states (12 atoms, 128 k-points, 1,024-point k-mesh for the density of states): 22 s on 4 vCPUs (AMD EPYC).", "Our DFT code, r²SCAN+SOC single point with density of states (12 atoms, 128 k-points, 1,024-point k-mesh for the density of states): 34 s on 16 vCPUs (AMD EPYC).", "Together these used 66 vCPU-minutes."]}}